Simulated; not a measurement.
{"formula": "Cu2BeGeTe4", "space_group": "I-4", "property": "spin–orbit splittings at the band edges", "method": {"name": "r²SCAN with spin–orbit coupling", "program": "dft", "known_error": "In our tests on 11 semiconductors with no atom heavier than tellurium, r²SCAN's split-off energies were typically 5% under the measured ones (in Carrier and Wei, arXiv:cond-mat/0403409), while its gaps are usually too narrow, and its spin splittings have had only one test against measurement (Sakano et al., arXiv:1205.3005)."}, "notes": ["The bands, and so the gap, were made self-consistent with spin–orbit coupling, with no atom moved.", "The remaining notes are on the crystal's structure and ground state.", "r²SCAN+rVV10 puts Cu's and Ag's filled d levels too high, so such a compound's gap is typically 0.6 to 1.1 eV too narrow, and can close.", "With spin–orbit coupling a gap in r²SCAN+rVV10 is usually too narrow, so it needn't be nearer the real one than the gap without."], "structure": {"cell": {"a": 5.9, "c": 11.6}, "sites": [["Cu", "2a", 0, 0, 0], ["Cu", "2c", 0, 0.5, 0.25], ["Be", "2b", 0, 0, 0.5], ["Ge", "2d", 0, 0.5, 0.75], ["Te", "8g", 0.237, 0.2483, 0.3821]], "relaxed_in": "r²SCAN+rVV10", "starting_structure": "a calculated one, made by putting other elements into a structure from the Materials Project or the Crystallography Open Database and relaxing it with the learned potential PET-OMat"}, "values": {"r²SCAN_gap_without_the_coupling_eV": 0.19, "r²SCAN_gap_with_the_coupling_eV": 0.0}, "ground_state": {"method": "r²SCAN+rVV10", "program": "dft", "energy_above_hull_meV_per_atom": 10, "magnetic_order": "none"}, "notes_on_the_results": {"notes": ["With the coupling any gap is under 0.05 eV in this functional, so there are no band edges to tell of.", "HSE06 with the coupling keeps a gap, of 0.47 eV."]}, "run_times": {"this_property": ["r²SCAN single point, 2 runs (8 atoms): 10 s (200 k-points) and 11 s (4×4×4 k-mesh) on 4 vCPUs.", "r²SCAN single point with band energies, 2 runs (8 atoms, 128 k-points): 17 s (bands at 8 k-points) and 23 s (bands at 97 k-points) on 4 vCPUs (AMD EPYC).", "r²SCAN+SOC single point with band energies (8 atoms, 75 k-points, with a search for the band edges): 2.4 min on 16 vCPUs (AMD EPYC).", "Together these used 42 vCPU-minutes."]}}